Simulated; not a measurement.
{"formula": "UNi2Ge2", "space_group": "I4/mmm", "property": "altermagnetism and spin splitting", "method": {"name": "r²SCAN", "program": "dft", "known_error": "Its classing of a given order agreed with a second analysis for all 137 antiferromagnets in our tests, so it is as sure as the calculated order and structure."}, "notes": ["These values belong to the calculated collinear order, which may well not be the real one, and another order would have others.", "The values leave out spin–orbit coupling.", "The remaining notes are on the crystal's structure and ground state.", "A real form can lie above another if it is made at high pressure or temperature. DFT can also misrank two forms, as r²SCAN puts rutile above anatase, and hcp Co above bcc.", "A partly filled 5f shell has several states in r²SCAN, and a calculation can end in one that is up to 0.1 eV per atom above the lowest, with another gap and another ranking of the magnetic orders. In our tests, r²SCAN's volumes for metals with moments on uranium ran from 4% too small to 7% too large.", "The moments on uranium are the spins alone, without the orbital moment, which opposes the spin and is usually as large or larger. The real moments on uranium, and their order, may be quite different, and in many such metals they vanish.", "DFT can miss strong correlation in the 5f bands of uranium, so the real states at the Fermi level may be quite different.", "r²SCAN can give a metal moments that are too large, or that the real one lacks, and can choose the wrong order."], "caution": "The crystal's structure or ground state is in some doubt; see the notes after the results.", "structure": {"cell": {"a": 4.13, "c": 9.462}, "sites": [["U", "2a", 0, 0, 0], ["Ni", "4d", 0, 0.5, 0.25], ["Ge", "4e", 0, 0, 0.3683]], "relaxed_in": "r²SCAN", "starting_structure": "a measured one from the Crystallography Open Database"}, "values": {"is_altermagnet": false, "largest_spin_moment_within_a_sphere_μB": 2.36}, "ground_state": {"method": "r²SCAN", "program": "dft", "energy_above_hull_meV_per_atom": 13, "magnetic_order": "antiferromagnetic", "kind_of_order_is_decided_in_this_method": false}, "notes_on_the_results": {"notes": ["In the calculated order, spins are parallel out to 4.13 Å, and opposed in all of the U–U pairs at 5.56 Å and in none at 5.84 Å. The real crystal's pattern can be another.", "It isn't an altermagnet, since a translation takes one spin's atoms to the other's, which makes the two spins' bands the same at every k-point. None of the orders that were searched is one.", "The remaining notes are on the crystal's structure and ground state.", "The crystal lies 13 meV per atom above another structure of this formula, one built by analogy with a form of UCo₂Ge₂, in space group P4/nmm.", "Its orders lie further apart than couplings of spins could put them, mostly by their fillings of the 5f orbitals, so the order is in doubt."]}}